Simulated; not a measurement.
{"material": "amorphous SiO₂/largely crystalline HfO₂ with an oxide layer of 75% Gd and 25% V", "family": "dipole layers between amorphous silica and largely crystalline hafnia", "design": {"dopant": "V", "codopant": "Gd", "share": 75}, "added_cations_1e14_per_cm2": {"Gd": 5.44, "V": 1.81}, "method": "Learned potentials made this structure. NEP89 quenched the two films, and PET-MAD relaxed them, and then, with every mass set to 25 u, melted the middle of the stack at 5000 K, held it at 3200 K for 4.5 ps, cooled it to 1400 K in 9 ps and then to 100 K, and relaxed it. r²SCAN in VASP at 420 eV (PAW, Γ point, dipole correction) then relaxed it for up to 12 steps, towards 0.12 eV/Å. Atoms tagged 0 stayed where the potentials put them, and those tagged 2 moved as one body. A threshold shift is the vacuum step of a blank, which is the same stack with a layer of HfO₂, less this stack's. The learned potential is poor for open 4f shells, so it melted Y in place of Gd, and only the DFT relaxation tells the two apart. There Gd is trivalent, with its 4f electrons held in the core, so their levels are left out of the gap. Our DFT code has no PAW file of Eu, Gd or Yb with 4f in the core, so VASP calculated these cells. The undoped ones are our DFT code's.", "check_against_measurements": "This method missed its check: for six elements, differences between mean shifts were 0.32 V off, where 0.25 was allowed and predicting no change gives 0.44. That supports a large change's direction, and not its size. The other quantities are unchecked. Measured with Gd alone, in other stacks: about −0.35 V from a cap of unknown dose, though +0.11 V without the gate's silicon overlayer (Caraveo-Frescas et al., Applied Physics Letters, 2012). No measured shift was compared for V.", "limits": "There is no silicon channel, gate metal or fixed charge, and the layer was put at the interface by hand. The potentials have no explicit long-range electrostatics. PET-MAD's energies favour large dipoles more than r²SCAN's do, so it probably exaggerates differences between layers. The slab's free faces can set its gap. The melt's height is fixed by an assumed volume for each oxide, which the added thickness mostly repeats.", "note": "This is one small glass. Its step scatters from glass to glass by 0.6 to 1.2 V, depending on the layer, so only the mean of many is a prediction. A state's shares are of its weight inside VASP's PAW spheres, and another division would give other shares.", "zero_of_the_shifts": "The blank only adds HfO₂ to HfO₂, which should shift nothing, yet its vacuum step lies 0.26 ± 0.05 V from that of the stack with no layer, for an unknown cause. So the zero of these shifts is unsure by about that much, and those from the blank were mostly more negative than the measured ones.", "threshold_shift_of_all_cells_V": {"mean": -0.349, "standard_error": 0.066, "cells": 128, "mean_from_the_stack_with_no_layer": -0.084}, "r2SCAN": {"vacuum_step_hafnia_less_silica_eV": -3.093, "slab_gap_eV": 1.551, "highest_filled_state_shares": {"O": 0.97, "Si": 0.01, "Hf": 0.0, "V": 0.0, "Gd": 0.01}, "lowest_empty_state_shares": {"O": 0.15, "Si": 0.0, "Hf": 0.02, "V": 0.81, "Gd": 0.02}, "threshold_shift_V": 1.235, "largest_force_left_eV_per_angstrom": 0.878, "dopants": {"Gd": {"effective_coordination_number": 5.0, "oxygen_bond_angstrom": 2.276, "share_of_its_oxygens_on_Si": 0.3, "share_of_its_oxygens_on_Hf": 0.6}, "V": {"effective_coordination_number": 3.97, "oxygen_bond_angstrom": 1.769, "share_of_its_oxygens_on_Si": 0.0, "share_of_its_oxygens_on_Hf": 0.67}}, "Si_O_Si_bridges": 44, "oxygens_on_one_Si": 8, "O_O_bonds": 0}, "structure_from_the_learned_potentials": {"cell_angstrom": [10.5, 10.5, 30.0], "elements": "O O Si O Si O O O O O Si Si O O O O O O O Si O O Si O O O O O Si O O O O Si O Si O Si O O Si O O O Si O O O Si O Si Si Si Si Si O O O O O O O O O Si Si Si Si O Si O Si Hf O O O Hf Hf O O O O O O Hf Hf O O O O O O O O O O O O O O O Hf Hf O O Hf Hf O O Hf Hf O O O Hf O O Hf Hf Hf O Hf O O O O O Hf O O Hf Hf O Hf O O O O Hf Hf O O Hf Hf V O O O O Gd Gd Gd Gd O O O O O O Gd O O V O Gd O", "tags": "0001001101111000001110110011010100000101011001001011111111001111100000001122122121212221211112212222221121111222212211221121211222112111121211121111111111111111111111", "positions_angstrom": [[3.497, 2.172, 6.49], [4.709, 10.22, 8.817], [0.591, 2.062, 8.852], [7.353, 2.516, 9.401], [2.102, 1.363, 6.5], [1.678, 7.81, 5.393], [0.405, 2.244, 10.472], [3.792, 4.045, 12.625], [9.574, 1.588, 8.509], [8.711, 0.717, 10.803], [7.06, 3.987, 9.928], [0.842, 4.742, 14.083], [5.848, 3.991, 10.985], [1.025, 2.388, 5.835], [9.637, 4.157, 6.583], [4.038, 8.484, 6.044], [7.383, 0.137, 8.459], [5.687, 0.768, 6.65], [4.776, 8.033, 11.03], [4.719, 4.894, 11.671], [8.403, 4.373, 10.769], [10.448, 8.305, 9.125], [4.562, 1.008, 9.8], [7.951, 1.334, 17.069], [1.365, 6.654, 7.773], [8.922, 6.267, 8.204], [8.261, 7.772, 10.425], [2.338, 7.807, 10.042], [2.509, 8.99, 6.15], [10.249, 6.097, 10.522], [2.26, 10.498, 5.625], [2.987, 0.913, 10.161], [4.19, 7.248, 8.421], [8.236, 1.189, 9.327], [9.948, 6.637, 5.858], [6.011, 10.142, 7.792], [7.526, 5.428, 6.164], [3.838, 7.196, 9.999], [5.747, 3.474, 6.565], [2.824, 10.058, 12.643], [4.978, 2.168, 7.105], [8.527, 6.279, 12.547], [10.478, 4.518, 12.673], [4.911, 2.234, 8.748], [9.001, 5.64, 6.712], [6.837, 8.347, 12.574], [5.216, 6.1, 6.525], [1.629, 1.094, 8.049], [9.447, 5.255, 11.672], [0.963, 3.523, 8.212], [5.38, 7.625, 12.504], [9.436, 7.097, 9.516], [2.283, 0.611, 11.551], [3.058, 2.828, 13.407], [8.323, 7.835, 12.086], [3.871, 5.665, 10.517], [5.428, 6.022, 12.618], [1.935, 3.532, 14.343], [6.573, 4.87, 8.618], [2.074, 9.091, 7.703], [9.465, 8.707, 12.756], [5.359, 0.901, 11.177], [10.047, 1.216, 13.069], [2.18, 2.019, 12.318], [10.128, 1.166, 11.476], [6.244, 4.941, 7.011], [4.938, 7.596, 7.053], [1.471, 7.997, 8.698], [6.199, 8.6, 7.325], [1.042, 6.544, 6.174], [1.518, 5.007, 5.89], [0.704, 3.779, 6.61], [1.254, 6.55, 19.216], [4.534, 4.714, 20.973], [6.317, 6.529, 22.792], [9.817, 4.006, 22.602], [6.428, 4.178, 20.453], [8.067, 5.414, 23.084], [8.062, 9.293, 24.538], [8.075, 10.478, 20.982], [6.317, 4.004, 22.6], [10.406, 8.09, 18.378], [2.816, 6.528, 22.794], [6.51, 0.143, 19.041], [4.566, 5.414, 23.084], [1.065, 0.166, 23.07], [8.07, 6.854, 24.604], [9.766, 0.088, 19.13], [9.816, 1.285, 22.784], [1.128, 10.486, 20.875], [8.101, 5.285, 20.864], [4.905, 7.481, 16.516], [0.953, 7.936, 20.693], [4.564, 9.294, 24.542], [4.566, 6.853, 24.607], [5.193, 2.128, 16.662], [6.314, 9.257, 22.589], [4.564, 4.04, 24.553], [9.816, 6.531, 22.782], [4.564, 1.598, 24.599], [9.817, 9.26, 22.587], [6.317, 8.003, 24.175], [4.21, 6.418, 18.276], [0.913, 0.696, 17.206], [2.816, 9.254, 22.588], [9.819, 3.979, 20.383], [1.05, 1.293, 19.162], [8.078, 2.782, 20.53], [7.93, 4.659, 17.367], [1.065, 5.414, 23.083], [9.817, 8.002, 24.169], [1.067, 4.04, 24.555], [1.066, 1.597, 24.601], [2.683, 5.061, 18.859], [2.816, 8.003, 24.175], [2.815, 1.281, 22.783], [1.119, 5.232, 20.95], [6.019, 3.985, 17.206], [9.816, 2.747, 24.182], [6.316, 2.746, 24.181], [0.917, 2.744, 20.657], [1.232, 9.233, 17.277], [8.065, 4.04, 24.557], [9.873, 2.633, 18.652], [2.814, 4.004, 22.599], [4.54, 10.139, 20.85], [5.515, 8.2, 18.877], [4.564, 0.165, 23.068], [1.061, 6.853, 24.605], [6.316, 1.281, 22.786], [9.804, 9.084, 20.436], [2.69, 3.868, 20.465], [8.066, 1.598, 24.603], [2.75, 9.092, 20.539], [8.08, 8.039, 20.148], [5.955, 2.855, 18.975], [4.46, 5.035, 16.794], [1.065, 9.292, 24.541], [8.174, 1.307, 19.178], [8.066, 0.168, 23.069], [2.606, 9.982, 18.688], [6.056, 5.532, 18.877], [6.451, 9.267, 20.467], [2.816, 2.747, 24.178], [6.658, 1.51, 15.842], [2.363, 7.338, 17.472], [3.286, 7.305, 19.94], [1.673, 6.131, 14.063], [7.555, 8.162, 17.014], [4.992, 0.115, 13.131], [8.261, 6.538, 18.479], [0.556, 9.804, 13.494], [9.31, 3.266, 16.481], [7.14, 3.126, 15.465], [4.531, 8.278, 13.71], [10.101, 5.407, 18.921], [2.954, 2.195, 19.292], [10.335, 4.622, 15.336], [4.127, 1.835, 14.062], [4.556, 0.977, 18.43], [5.437, 10.147, 16.673], [1.553, 8.95, 15.361], [5.962, 8.632, 17.198], [6.768, 0.56, 14.503], [3.038, 7.292, 15.097], [0.783, 10.451, 11.282]]}, "structure_after_r2SCAN": {"cell_angstrom": [10.5, 10.5, 30.0], "elements": "O O Si O Si O O O O O Si Si O O O O O O O Si O O Si O O O O O Si O O O O Si O Si O Si O O Si O O O Si O O O Si O Si Si Si Si Si O O O O O O O O O Si Si Si Si O Si O Si Hf O O O Hf Hf O O O O O O Hf Hf O O O O O O O O O O O O O O O Hf Hf O O Hf Hf O O Hf Hf O O O Hf O O Hf Hf Hf O Hf O O O O O Hf O O Hf Hf O Hf O O O O Hf Hf O O Hf Hf V O O O O Gd Gd Gd Gd O O O O O O Gd O O V O Gd O", "tags": "0001001101111000001110110011010100000101011001001011111111001111100000001122122121212221211112212222221121111222212211221121211222112111121211121111111111111111111111", "positions_angstrom": [[3.497, 2.172, 6.49], [4.709, 10.22, 8.817], [0.591, 2.062, 8.852], [7.327, 2.493, 9.411], [2.102, 1.363, 6.5], [1.678, 7.81, 5.393], [0.426, 2.238, 10.486], [3.746, 3.774, 12.313], [9.574, 1.588, 8.509], [8.721, 0.689, 10.785], [7.12, 3.992, 9.896], [0.931, 4.869, 13.951], [5.994, 4.108, 11.03], [1.025, 2.388, 5.835], [9.637, 4.157, 6.583], [4.038, 8.484, 6.044], [7.383, 0.137, 8.459], [5.687, 0.768, 6.65], [4.757, 7.941, 11.06], [4.684, 4.821, 11.604], [8.547, 4.3, 10.631], [10.448, 8.305, 9.125], [4.585, 1.021, 9.793], [7.425, 1.969, 16.93], [1.365, 6.654, 7.773], [8.922, 6.267, 8.204], [8.224, 7.673, 10.419], [2.333, 7.784, 10.047], [2.509, 8.99, 6.15], [10.307, 6.128, 10.5], [2.26, 10.498, 5.625], [3.03, 1.099, 10.232], [4.19, 7.248, 8.421], [8.236, 1.189, 9.327], [9.948, 6.637, 5.858], [6.011, 10.142, 7.792], [7.526, 5.428, 6.164], [3.82, 7.152, 9.98], [5.747, 3.474, 6.565], [2.942, 9.967, 12.505], [4.978, 2.168, 7.105], [8.536, 6.099, 12.502], [10.612, 4.487, 12.558], [4.911, 2.234, 8.748], [9.001, 5.64, 6.712], [6.8, 8.127, 12.608], [5.216, 6.1, 6.525], [1.629, 1.094, 8.049], [9.533, 5.187, 11.575], [0.963, 3.523, 8.212], [5.303, 7.511, 12.542], [9.443, 7.091, 9.498], [2.305, 0.586, 11.546], [3.071, 2.8, 13.41], [8.27, 7.656, 12.07], [3.874, 5.604, 10.444], [5.167, 5.917, 12.728], [2.09, 3.734, 14.301], [6.573, 4.87, 8.618], [2.074, 9.091, 7.703], [9.378, 8.56, 12.752], [5.434, 0.882, 11.146], [10.02, 1.096, 13.028], [2.088, 1.823, 12.574], [10.137, 1.132, 11.44], [6.244, 4.941, 7.011], [4.938, 7.596, 7.053], [1.471, 7.997, 8.698], [6.199, 8.6, 7.325], [1.042, 6.544, 6.174], [1.518, 5.007, 5.89], [0.704, 3.779, 6.61], [0.922, 7.088, 19.141], [4.173, 5.165, 20.85], [5.948, 7.07, 22.645], [9.448, 4.547, 22.455], [6.062, 4.62, 20.324], [7.698, 5.955, 22.937], [7.694, 9.834, 24.391], [7.606, 11.094, 20.825], [5.948, 4.546, 22.454], [10.137, 8.721, 18.303], [2.448, 7.07, 22.647], [6.132, 0.405, 18.725], [4.197, 5.956, 22.937], [0.696, 0.708, 22.923], [7.701, 7.395, 24.457], [9.291, 0.712, 18.998], [9.447, 1.827, 22.637], [0.772, 11.05, 20.671], [7.684, 5.815, 20.717], [4.447, 8.392, 16.775], [0.633, 8.51, 20.591], [4.195, 9.835, 24.395], [4.198, 7.394, 24.46], [4.675, 2.868, 16.56], [5.945, 9.798, 22.442], [4.196, 4.581, 24.406], [9.448, 7.073, 22.635], [4.196, 2.139, 24.452], [9.448, 9.801, 22.44], [5.948, 8.545, 24.028], [3.945, 7.057, 18.285], [0.699, 1.13, 17.169], [2.448, 9.796, 22.441], [9.421, 4.548, 20.23], [0.536, 1.887, 19.0], [7.755, 3.32, 20.434], [7.538, 5.282, 17.124], [0.697, 5.955, 22.936], [9.448, 8.543, 24.022], [0.698, 4.582, 24.408], [0.697, 2.139, 24.454], [2.394, 5.6, 18.798], [2.448, 8.544, 24.028], [2.447, 1.822, 22.636], [0.763, 5.772, 20.837], [5.626, 4.576, 17.015], [9.448, 3.289, 24.035], [5.947, 3.288, 24.034], [0.472, 3.326, 20.501], [1.085, 9.665, 17.158], [7.696, 4.581, 24.41], [9.404, 3.196, 18.465], [2.446, 4.546, 22.452], [4.23, 10.696, 20.748], [5.44, 8.483, 18.972], [4.196, 0.706, 22.922], [0.693, 7.394, 24.458], [5.947, 1.822, 22.639], [9.507, 9.67, 20.251], [2.3, 4.386, 20.337], [7.697, 2.139, 24.456], [2.429, 9.68, 20.396], [7.841, 8.594, 20.154], [5.767, 3.232, 18.866], [4.189, 5.838, 16.591], [0.696, 9.834, 24.394], [7.666, 1.901, 18.99], [7.697, 0.709, 22.922], [2.509, 10.356, 18.505], [5.655, 5.886, 18.753], [6.132, 9.74, 20.386], [2.447, 3.288, 24.032], [6.147, 2.043, 15.602], [2.016, 7.735, 17.476], [2.981, 7.881, 19.899], [1.66, 6.325, 13.907], [7.21, 8.81, 16.898], [5.06, 0.069, 13.073], [7.814, 7.087, 18.421], [0.541, 9.657, 13.35], [8.847, 3.826, 16.209], [6.644, 3.7, 15.279], [4.556, 8.27, 13.758], [9.728, 6.009, 18.818], [2.502, 2.722, 19.198], [10.377, 4.79, 15.172], [4.234, 1.89, 14.094], [4.108, 1.596, 18.221], [5.195, 10.859, 16.405], [1.477, 9.221, 15.325], [5.737, 9.453, 17.299], [6.717, 1.085, 14.364], [2.998, 7.431, 15.129], [0.816, 10.435, 11.199]]}, "run_times": ["melt and quench of 2 cells with the learned potential PET-MAD, 64 runs (166 atoms): 2,123 to 7,068 s each on 4 vCPUs (AMD EPYC, Intel Xeon).", "r²SCAN relaxation in VASP, 128 runs (166 atoms): 1,186 to 7,533 s each on 16 vCPUs (AMD EPYC, Intel Xeon).", "HSE06 single point in VASP, 4 runs (166 atoms): 1,596 to 2,105 s each on 16 vCPUs (AMD EPYC)."]}